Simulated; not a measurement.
{"formula": "Na4FeAl3O8", "space_group": "P1", "property": "electric field gradients and quadrupole couplings", "method": {"name": "r²SCAN+U (U = 2.5 eV on Fe)", "program": "dft", "known_error": "In our tests on 74 crystals, none a known magnet or with a U, 83 quadrupole couplings lay typically 10% from the measured ones, but small ones can be far off, and in four salts with nearly degenerate d orbitals Fe's Mössbauer splittings were mostly 1.6 to 3 times too large."}, "notes": ["The gradients are for atoms at rest. Vzz is the tensor's principal value of largest size. A coupling is the size of eQVzz/h, for the isotope's tabulated quadrupole moment Q (Stone, IAEA, INDC(NDS)-0833, 2021). A site's number counts its element's sites in the structure's order.", "The gradients are those of the magnetic state, whose order, uneven filling of the orbitals or slight distortion can give a site a gradient or an asymmetry that the structure's symmetry forbids. Where it makes a site's atoms differ, the largest is given. An NQR line leaves out the hyperfine field of that order, which would split it.", "The remaining notes are on the crystal's structure and ground state.", "In our tests on oxides, the gap in r²SCAN with a U missed measured ones by 0.5 eV on average, and was about as often too wide as too narrow.", "r²SCAN+U can choose the wrong magnetic order, or give one to a crystal that really has none."], "caution": "Some of these results are doubtful; see the notes after them.", "structure": {"cell": {"a": 5.24, "b": 5.463, "c": 7.051, "alpha": 90.03, "beta": 89.93, "gamma": 89.9}, "sites": [["Na", "1a", 0, 0, 0], ["Na", "1a", 0.0024, 0.4913, 0.2608], ["Na", "1a", 0.4939, 0.8528, 0.7612], ["Na", "1a", 0.4982, 0.3593, 0.512], ["Fe", "1a", 0.4816, 0.864, 0.257], ["Al", "1a", 0.4845, 0.3646, 1.0049], ["Al", "1a", 0.9796, 0.9923, 0.5136], ["Al", "1a", 0.9846, 0.4918, 0.7572], ["O", "1a", 0.0554, 0.3024, 0.5598], ["O", "1a", 0.0585, 0.8014, 0.7073], ["O", "1a", 0.1285, 0.8968, 0.3017], ["O", "1a", 0.1555, 0.3978, 0.9593], ["O", "1a", 0.5575, 0.0519, 0.0404], ["O", "1a", 0.5562, 0.5297, 0.2143], ["O", "1a", 0.6474, 0.9696, 0.4767], ["O", "1a", 0.6558, 0.4687, 0.8066]], "relaxed_in": "r²SCAN+U (U = 2.5 eV on Fe)", "starting_structure": "a calculated one from the Materials Project"}, "values": {"sites": {"Na1": {"Vzz_1e21_V_per_m2": -0.84, "asymmetry": 0.62, "isotope": "23Na", "quadrupole_coupling_size_MHz": 2.12, "highest_NQR_line_MHz": 1.13}, "Na2": {"Vzz_1e21_V_per_m2": -0.8, "asymmetry": 0.44, "isotope": "23Na", "quadrupole_coupling_size_MHz": 2.02, "highest_NQR_line_MHz": 1.04}, "Na3": {"Vzz_1e21_V_per_m2": -0.83, "asymmetry": 0.47, "isotope": "23Na", "quadrupole_coupling_size_MHz": 2.08, "highest_NQR_line_MHz": 1.08}, "Na4": {"Vzz_1e21_V_per_m2": -0.85, "asymmetry": 0.51, "isotope": "23Na", "quadrupole_coupling_size_MHz": 2.15, "highest_NQR_line_MHz": 1.12}, "Fe": {"Vzz_1e21_V_per_m2": 1.21, "asymmetry": 0.84}, "Al1": {"Vzz_1e21_V_per_m2": -0.27, "asymmetry": 0.66, "Vzz_axis": "at 24° to its shortest bond (to O)", "isotope": "27Al", "quadrupole_coupling_size_MHz": 0.953, "highest_NQR_line_MHz": 0.267}, "Al2": {"Vzz_1e21_V_per_m2": 0.37, "asymmetry": 0.5, "Vzz_axis": "towards a neighbouring O", "isotope": "27Al", "quadrupole_coupling_size_MHz": 1.31, "highest_NQR_line_MHz": 0.377}, "Al3": {"Vzz_1e21_V_per_m2": 0.163, "asymmetry": 0.18, "Vzz_axis": "at 35° to its shortest bond (to O)", "isotope": "27Al", "quadrupole_coupling_size_MHz": 0.578, "highest_NQR_line_MHz": 0.172}, "O1": {"Vzz_1e21_V_per_m2": 3.08, "asymmetry": 0.25, "isotope": "17O", "quadrupole_coupling_size_MHz": 1.91, "highest_NQR_line_MHz": 0.566}, "O2": {"Vzz_1e21_V_per_m2": 3.16, "asymmetry": 0.24, "isotope": "17O", "quadrupole_coupling_size_MHz": 1.95, "highest_NQR_line_MHz": 0.58}, "O3": {"Vzz_1e21_V_per_m2": 3.06, "asymmetry": 0.43, "isotope": "17O", "quadrupole_coupling_size_MHz": 1.9, "highest_NQR_line_MHz": 0.55}, "O4": {"Vzz_1e21_V_per_m2": 2.92, "asymmetry": 0.33, "isotope": "17O", "quadrupole_coupling_size_MHz": 1.81, "highest_NQR_line_MHz": 0.532}, "O5": {"Vzz_1e21_V_per_m2": 3.1, "asymmetry": 0.21, "isotope": "17O", "quadrupole_coupling_size_MHz": 1.92, "highest_NQR_line_MHz": 0.571}, "O6": {"Vzz_1e21_V_per_m2": 3.1, "asymmetry": 0.25, "isotope": "17O", "quadrupole_coupling_size_MHz": 1.92, "highest_NQR_line_MHz": 0.569}, "O7": {"Vzz_1e21_V_per_m2": 3.33, "asymmetry": 0.31, "isotope": "17O", "quadrupole_coupling_size_MHz": 2.06, "highest_NQR_line_MHz": 0.607}, "O8": {"Vzz_1e21_V_per_m2": 3.1, "asymmetry": 0.4, "isotope": "17O", "quadrupole_coupling_size_MHz": 1.92, "highest_NQR_line_MHz": 0.559}}}, "ground_state": {"method": "r²SCAN+U", "program": "dft", "energy_above_hull_meV_per_atom": 15, "magnetic_order": "ferromagnetic", "kind_of_order_is_decided_in_this_method": false}, "notes_on_the_results": {"notes": ["By Löwdin's projections, Al1's p orbital along the axis of Vzz holds 0.44 electrons, and the two across it 0.43 each on average; Al2's p orbital along the axis of Vzz holds 0.44 electrons, and the two across it 0.43 each on average; Al3's p orbital along the axis of Vzz holds 0.42 electrons, and the two across it 0.43 each on average. These counts move charge from anions to cations, so they compare only between sites with like neighbours, and to about 0.03 electron. In our tests an imbalance of under 0.2 electron followed the gradient poorly.", "Where the asymmetry is near 1, Vzz's sign and axis say little.", "The remaining notes are on the crystal's structure and ground state.", "The magnetic order is undecided, since the lowest states are too close to rank with confidence."]}, "run_times": {"this_property": ["r²SCAN+U single point with electric field gradients (16 atoms, 200 k-points, spin-polarised): 1.8 min on 16 vCPUs (Intel Xeon).", "r²SCAN+U single point (16 atoms, 200 k-points, spin-polarised): 73 s on 16 vCPUs (Intel Xeon).", "Together these used 48 vCPU-minutes."]}}